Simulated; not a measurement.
{"formula": "Ti2RuGa2", "space_group": "P4/mbm", "property": "plasma frequency and Fermi velocity", "method": {"name": "r²SCAN", "program": "The DFT code and BoltzTraP2 26.3.1", "known_error": "In our tests on 28 metals, its plasma frequencies missed the measured ones by 13% in the median and were mostly too high, most of all in the magnets Fe and FeSn, at 1.7 and 2.6 times the measured."}, "notes": ["BoltzTraP2 interpolated the bands from 343 irreducible k-points. The sums over the Fermi surface are at 300 K, without spin–orbit coupling. The plasma frequency is Drude's, unscreened. All electrons are taken to have one mean free path λ, which isn't calculated. Correlations that make electrons heavier are left out."], "caution": "Some of these results are doubtful; see the notes after them.", "values": {"plasma_frequency_eV": 1.17, "rms_fermi_velocity_1e5_m_per_s": 2.3, "resistivity_times_mean_free_path_1e-16_ohm_m2": 87.8, "lowest_plasma_frequency_eV": 1.02, "highest_plasma_frequency_eV": 1.44, "resistivity_times_mean_free_path_along_best_axis_1e-16_ohm_m2": 59.6, "resistivity_times_mean_free_path_along_worst_axis_1e-16_ohm_m2": 115}, "structure": {"cell": {"a": 6.583, "c": 3.475}, "sites": [["Ti", "4g", 0.1704, 0.6704, 0], ["Ru", "2b", 0, 0, 0.5], ["Ga", "4h", 0.3675, 0.8675, 0.5]], "relaxed_in": "r²SCAN", "starting_structure": "a calculated one from the Alexandria database"}, "ground_state": {"method": "r²SCAN", "program": "dft", "energy_above_hull_meV_per_atom": 89, "magnetic_order": "none"}, "notes_on_the_results": {"notes": ["The plasma frequency is 1.02 eV in the ab plane and 1.44 along c, with a root mean square of 1.17. On their own k-mesh, these sums have 0.15 states per eV and atom at the Fermi level.", "The resistivity times λ is 115 × 10⁻¹⁶ Ω m² in the ab plane and 59.6 along c, with a harmonic mean of 87.8.", "In this method it has few carriers, whose number rests on a slight overlap of the bands, so these figures are only rough."]}, "run_times": {"this_property": ["r²SCAN single point with band energies (10 atoms, 300 k-points, bands at 60 k-points): 20 s on 4 vCPUs (AMD EPYC).", "r²SCAN single point with band energies, 4 runs (10 atoms, 300 k-points): from 5 s (bands at 140 k-points) to 11 s (bands at 320 k-points) on 16 vCPUs (AMD EPYC), summing to 34 s.", "BoltzTraP2, band interpolation and Boltzmann transport, 3 runs (10 atoms, 8 bands): from 3 s (60 irreducible k-points) to 4 s (343 irreducible k-points) on 4 vCPUs (AMD EPYC), summing to 10 s.", "Together these used 11 vCPU-minutes."]}}